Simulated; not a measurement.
{"formula": "Co4Ni4Pt5", "space_group": "I4/m", "property": "Bader charges", "method": {"name": "r²SCAN, with Bader's analysis of the density", "program": "our DFT code", "known_error": "In our tests on over 100 crystals, our DFT code's and VASP's mean charges of an element differed by 0.01 e in the median, and by about 0.3 e at most, in perchlorates, where our DFT code's match a calculation with all the electrons."}, "notes": ["Sites are numbered by element in the order of the structure's list, and are given only where an element's atoms differ by 0.05 e or more.", "A Bader charge is not an oxidation state: in a salt it's usually smaller, and in an alloy it also counts how the atoms share the space.", "Our own script averages the atoms' charges, and gives any maximum of the density on a bond between two like atoms of a non-metal or metalloid to those atoms.", "Electrons between the atoms, as in an electride, count as an atom's unless the density has a maximum there.", "The values leave out spin–orbit coupling.", "The remaining notes are on the crystal's structure and ground state.", "r²SCAN puts the magnetic metals Cr, Fe and Co too low in energy beside many of their compounds, so one that has been made can seem unstable, most of all where that element is among its competing phases.", "r²SCAN can give a metal moments that are too large, or that the real one lacks, and can choose the wrong order."], "structure": {"cell": {"a": 9.418, "c": 3.726}, "sites": [["Co", "8h", 0.1618, 0.2344, 0], ["Ni", "8h", 0.0689, 0.6127, 0], ["Pt", "2a", 0, 0, 0], ["Pt", "8h", 0.293, 0.4643, 0]], "relaxed_in": "r²SCAN", "starting_structure": "a calculated one from the Alexandria database"}, "values": {"mean_charges_e": {"Co": 0.5, "Ni": 0.14, "Pt": -0.51}, "charges_of_unlike_sites_e": {"Pt1": -0.3, "Pt2": -0.57}, "mean_basin_volumes_Å3": {"Co": 10.1, "Ni": 10.8, "Pt": 16.3}}, "ground_state": {"method": "r²SCAN", "program": "our DFT code", "energy_above_hull_meV_per_atom": 46, "magnetic_order": "ferromagnetic"}, "run_times": {"this_property": ["Our DFT code, r²SCAN single point with Bader charges (13 atoms, 648 k-points, spin-polarised): 2.6 min on 16 vCPUs (Intel Xeon)."]}}